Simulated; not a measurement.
{"formula": "UTa2OS6Cl6", "space_group": "P-1", "property": "effective masses", "method": {"name": "r²SCAN+rVV10 without spin–orbit coupling or phonons, as the bare bands' conductivity masses, averaged over each edge's carriers at 300 K", "program": "The DFT code and BoltzTraP2 26.3.1"}, "notes": ["A carrier's mass is the harmonic mean over directions.", "The distance to the next band is the least at one k-point, among the states within 0.1 eV of the edge.", "A density-of-states mass is that of one band with both spins which would hold as many carriers.", "The moments are held in their order, which a real crystal may have lost at 300 K. Another order, even of nearly the same energy, can halve or double a heavy mass.", "Values are capped at 50 mₑ. A heavier mass is only rough, and the interpolation's noise can make it far too light.", "In reality an actinide's 5f bands are much changed by spin–orbit coupling and by correlation, which are left out, so the figures for any edge that is made of them are only a rough guide.", "Coordinates of k are in the reciprocal axes of the conventional cell.", "The remaining notes are on the crystal's structure and ground state.", "A partly filled 5f shell has several states in r²SCAN, and a calculation can end in one that is up to 0.1 eV per atom above the lowest, with another gap and another ranking of the magnetic orders.", "The ground state's moments on uranium are the spins alone, without the orbital moments that spin–orbit coupling brings. The real moments on uranium, and their order, may be quite different, or they may vanish.", "r²SCAN puts the filled 5f levels of uranium too high and the empty ones too low, so the real gap may be much wider than r²SCAN's, as it was by 1.5 to 2 eV in our tests of three dioxides.", "With spin–orbit coupling a gap in r²SCAN+rVV10 is usually too narrow, so it needn't be nearer the real one than the gap without.", "r²SCAN+rVV10 can choose the wrong magnetic order, or give one to a crystal that really has none."], "caution": "Some of these results are doubtful; see the notes after them.", "values": {"electron_mass_mₑ": 28, "electron_masses_by_direction_mₑ": {"at 3° from a": 11, "at 4° from b": "over 50", "at 5° from the normal to the ab plane": "over 50"}, "electron_density_of_states_mass_mₑ": 6.3, "effective_density_of_conduction_states_at_300_K_per_cm3": 4e+20, "conduction_bottom_at": "zone-boundary point k = (0, 0, 0.5)", "distance_to_the_next_conduction_band_of_its_spin_eV": 0.07, "distance_to_the_conduction_bottom_of_the_other_spin_eV": 0.75, "hole_mass_mₑ": "over 50", "hole_masses_by_direction_mₑ": {"along a": 32, "at 21° from [01−1]": "over 50", "at 7° from [011]": "over 50"}, "hole_density_of_states_mass_mₑ": 11, "effective_density_of_valence_states_at_300_K_per_cm3": 8.6e+20, "valence_top_at": "Γ", "distance_to_the_next_valence_band_of_its_spin_eV": 0.01, "distance_to_the_valence_top_of_the_other_spin_eV": 0.8}, "structure": {"cell": {"a": 6.867, "b": 9.445, "c": 12.601, "alpha": 85.01, "beta": 82.67, "gamma": 89.18}, "sites": [["U", "2i", 0.2328, 0.4077, 0.0968], ["Ta", "2i", 0.218, 0.0523, 0.224], ["Ta", "2i", 0.3511, 0.3069, 0.3638], ["O", "2i", 0.348, 0.2415, 0.2179], ["S", "2i", 0.0513, 0.8096, 0.8502], ["S", "2i", 0.0728, 0.1325, 0.4039], ["S", "2i", 0.103, 0.4782, 0.3127], ["S", "2i", 0.1703, 0.1197, 0.0382], ["S", "2i", 0.3445, 0.0356, 0.4083], ["S", "2i", 0.391, 0.544, 0.2676], ["Cl", "2i", 0.0267, 0.8512, 0.2631], ["Cl", "2i", 0.1152, 0.4274, 0.8959], ["Cl", "2i", 0.3084, 0.3497, 0.5424], ["Cl", "2i", 0.3025, 0.7007, 0.6462], ["Cl", "2i", 0.4027, 0.6608, 0.0026], ["Cl", "2i", 0.4915, 0.0623, 0.8386]], "relaxed_in": "r²SCAN+rVV10", "starting_structure": "a calculated one from the Materials Project"}, "ground_state": {"method": "r²SCAN+rVV10", "program": "dft", "energy_above_hull_meV_per_atom": 1, "magnetic_order": "ferromagnetic", "kind_of_order_is_decided_in_this_method": false}, "notes_on_the_results": {"notes": ["Electrons, whose edge lies at the zone-boundary point k = (0, 0, 0.5): 11.2 mₑ at 3° from a, 81 at 4° from b and 170 at 5° from the normal to the ab plane, with a harmonic mean of 27.9. Their density-of-states mass, that of one band with both spins which would hold as many carriers as all their valleys do, is 6.30 mₑ. At the edge's own wavevector, the next band of its spin lies 0.23 eV higher. Among the states within 0.1 eV of the edge, that vertical distance falls to about 0.07 eV. The other spin's edge lies about 0.75 eV higher.", "The valence band comes within 0.02 eV of its top at the zone-boundary point k = (0, 0, 0.5) too.", "Holes, whose edge lies at Γ: 31.6 mₑ along a, 610 at 21° from [01−1] and 1600 at 7° from [011], with a harmonic mean of 89. Their band comes within 0.02 eV of that edge at the zone-boundary point k = (0, 0, 0.5), where the gap counts as direct. Their density-of-states mass, that of one band with both spins which would hold as many carriers as all their valleys do, is 10.6 mₑ. At the edge's own wavevector, the next band of its spin lies 0.12 eV lower. Among the states within 0.1 eV of the edge, that vertical distance falls to about 0.01 eV. The other spin's edge lies about 0.80 eV lower.", "HSE06 puts the valence top at zone-boundary point k = (0, 0.5, 0), so the holes' masses may differ from these.", "The gap of these bands, 0.86 eV, is well under HSE06's, 2.86, so their edges may be other states than the real ones, or have other shapes.", "The remaining notes are on the crystal's structure and ground state.", "The magnetic order is undecided, since the lowest states are too close to rank with confidence."], "on_the_method": {"known_error": "We have no test on magnets or on bands as narrow as its electrons' and holes', whose masses depend strongly on the functional, and whose real carriers often hop as small polarons."}}, "run_times": {"this_property": ["r²SCAN+rVV10 single point with band energies, 4 runs (32 atoms, 60 k-points, spin-polarised): from 5.2 min (bands at 37 k-points) to 8.5 min (bands at 320 k-points) on 16 vCPUs (AMD EPYC), summing to 29 min.", "BoltzTraP2, band interpolation and Boltzmann transport (32 atoms, 10 bands, 97 irreducible k-points): 2 s on 4 vCPUs (AMD EPYC).", "Together these used 7.6 vCPU-hours."]}}